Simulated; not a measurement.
{"material": "amorphous SiO₂/largely crystalline HfO₂ with an oxide layer of 75% Al and 25% Ga", "family": "dipole layers between amorphous silica and largely crystalline hafnia", "design": {"dopant": "Ga", "codopant": "Al", "share": 75}, "added_cations_1e14_per_cm2": {"Al": 5.44, "Ga": 1.81}, "method": "Learned potentials made this structure. NEP89 quenched the two films, and PET-MAD relaxed them, and then, with every mass set to 25 u, melted the middle of the stack at 5000 K, held it at 3200 K for 4.5 ps, cooled it to 1400 K in 9 ps and then to 100 K, and relaxed it. r²SCAN at 500 eV (PAW, Γ point, dipole correction) then relaxed it for up to 12 steps, towards 0.12 eV/Å. Atoms tagged 0 stayed where the potentials put them, and those tagged 2 moved as one body. The undoped stacks' and crystalline oxides' values were calculated beforehand in the DFT code, with the same PAW files. A threshold shift is the vacuum step of a blank, which is the same stack with a layer of HfO₂, less this stack's.", "check_against_measurements": "This method missed its check: for six elements, differences between mean shifts were 0.32 V off, where 0.25 was allowed and predicting no change gives 0.44. That supports a large change's direction, and not its size. The other quantities are unchecked. Measured with Al alone, in other stacks: +40 mV for each 10¹⁴/cm² (Suarez-Segovia et al., IEEE Electron Device Letters), and +0.12 V for 0.56 nm of its oxide (Zheng et al., IEEE Transactions on Electron Devices, 2022). No measured shift was compared for Ga.", "limits": "There is no silicon channel, gate metal or fixed charge, and the layer was put at the interface by hand. The potentials have no explicit long-range electrostatics. PET-MAD's energies favour large dipoles more than r²SCAN's do, so it probably exaggerates differences between layers. The slab's free faces can set its gap. The melt's height is fixed by an assumed volume for each oxide, which the added thickness mostly repeats.", "note": "This is one small glass. Its step scatters from glass to glass by 0.6 to 1.2 V, depending on the layer, so only the mean of many is a prediction. A state's shares are as the DFT code divides it among the atoms, and another division would give other shares.", "zero_of_the_shifts": "The blank only adds HfO₂ to HfO₂, which should shift nothing, yet its vacuum step lies 0.26 ± 0.05 V from that of the stack with no layer, for an unknown cause. So the zero of these shifts is unsure by about that much, and those from the blank were mostly more negative than the measured ones.", "threshold_shift_of_all_cells_V": {"mean": 0.193, "standard_error": 0.076, "cells": 128, "mean_from_the_stack_with_no_layer": 0.458}, "r2SCAN": {"vacuum_step_hafnia_less_silica_eV": -1.512, "slab_gap_eV": 4.242, "highest_filled_state_shares": {"O": 0.95, "Si": 0.0, "Hf": 0.02, "Al": 0.03, "Ga": 0.0}, "lowest_empty_state_shares": {"O": 0.4, "Si": 0.0, "Hf": 0.6, "Al": 0.0, "Ga": 0.0}, "threshold_shift_V": -0.412, "largest_force_left_eV_per_angstrom": 0.119, "dopants": {"Al": {"effective_coordination_number": 4.28, "oxygen_bond_angstrom": 1.803, "share_of_its_oxygens_on_Si": 0.26, "share_of_its_oxygens_on_Hf": 0.63}, "Ga": {"effective_coordination_number": 3.98, "oxygen_bond_angstrom": 1.843, "share_of_its_oxygens_on_Si": 0.25, "share_of_its_oxygens_on_Hf": 0.62}}, "Si_O_Si_bridges": 44, "oxygens_on_one_Si": 8, "O_O_bonds": 0}, "structure_from_the_learned_potentials": {"cell_angstrom": [10.5, 10.5, 28.0], "elements": "O O O O O Si O Si O O O O Si O Si O Si O Si O O O O Si O Si Si Si O Si O O O Si O Si Si O Si Si O O Si O O Si O Si O O O O O O O Si Si O O O O Si O O O O O O Si O O Si O O O O Hf O Hf Hf Hf Hf O O O O O O O Hf O O O O O O Hf O Hf Hf O O O O O O Hf O O O O Hf O Hf O O O Hf O Hf O O O O Hf O O O O O Hf Hf Hf O O Hf Hf O O Hf O Hf Hf Hf O O O O Al Al O Ga Al O O O O O Al Al O O Al Ga", "tags": "11101000101010011001111111101001000111111101001000110011101000000100001011211122222121222121112122121111212211212121222222112212221211111211211211111111111111111111", "positions_angstrom": [[4.877, 1.41, 10.347], [2.651, 7.927, 9.858], [5.121, 6.367, 10.67], [7.817, 4.798, 7.79], [9.516, 3.757, 11.957], [1.522, 1.25, 6.039], [5.402, 3.393, 7.533], [4.64, 0.647, 6.17], [5.644, 10.272, 12.232], [2.52, 8.545, 5.219], [3.976, 4.38, 9.607], [1.077, 5.396, 6.52], [4.558, 0.254, 9.231], [9.558, 6.74, 7.751], [8.636, 4.002, 6.634], [9.437, 0.868, 8.881], [2.467, 7.528, 11.433], [3.071, 0.876, 5.925], [10.462, 2.067, 8.393], [3.373, 7.99, 12.748], [9.626, 6.605, 11.844], [7.493, 6.771, 9.403], [3.273, 1.023, 12.271], [9.018, 5.18, 11.39], [9.745, 1.02, 11.532], [9.992, 8.174, 11.675], [3.139, 8.498, 14.28], [1.106, 8.886, 5.936], [7.412, 5.378, 11.587], [4.436, 5.568, 5.538], [0.708, 10.421, 5.476], [0.415, 2.686, 9.856], [4.964, 9.688, 5.537], [10.241, 6.297, 6.332], [1.336, 2.779, 5.434], [6.379, 9.514, 11.026], [4.035, 5.197, 11.012], [7.608, 10.454, 10.545], [4.82, 1.176, 11.994], [9.16, 0.027, 10.217], [2.607, 5.918, 11.342], [9.461, 5.058, 9.829], [2.011, 4.146, 6.066], [9.797, 9.032, 10.255], [1.316, 8.785, 7.563], [4.153, 4.334, 8.018], [1.106, 2.496, 12.594], [5.995, 3.208, 6.009], [0.04, 7.7, 5.554], [4.352, 5.691, 7.159], [9.217, 9.065, 12.727], [1.08, 8.176, 11.901], [7.597, 3.036, 5.903], [9.241, 5.176, 5.664], [3.012, 10.278, 9.041], [0.038, 2.577, 11.447], [6.688, 6.627, 10.809], [9.753, 3.099, 7.375], [6.863, 8.062, 11.529], [5.626, 4.54, 5.144], [3.855, 8.33, 7.458], [4.02, 8.399, 5.828], [4.667, 7.1, 5.092], [5.421, 1.825, 5.405], [1.115, 1.322, 7.584], [5.39, 9.434, 9.743], [2.792, 3.655, 7.419], [5.012, 0.698, 7.755], [2.661, 8.774, 8.48], [3.067, 4.83, 5.024], [4.471, 4.409, 12.318], [8.626, 5.834, 8.72], [7.096, 8.268, 15.963], [5.123, 2.457, 15.586], [2.231, 2.047, 22.975], [4.172, 0.566, 17.203], [4.001, 9.822, 18.812], [5.725, 0.441, 19.376], [7.48, 8.444, 22.548], [2.229, 5.858, 21.452], [0.48, 8.445, 22.55], [0.48, 3.194, 22.55], [7.481, 6.971, 21.16], [9.41, 0.507, 19.237], [0.48, 9.696, 20.965], [2.988, 4.434, 14.936], [0.481, 1.723, 21.16], [5.731, 7.299, 22.974], [0.481, 4.446, 20.967], [5.648, 6.99, 16.503], [9.228, 9.738, 22.921], [2.219, 5.559, 19.394], [3.414, 10.047, 14.446], [8.884, 8.481, 18.537], [9.229, 2.047, 22.974], [8.385, 3.361, 17.498], [3.981, 8.444, 22.551], [7.479, 1.722, 21.16], [4.819, 4.107, 14.253], [5.729, 5.858, 21.452], [3.926, 7.686, 15.456], [2.564, 8.473, 18.168], [5.73, 5.721, 19.429], [5.639, 8.617, 18.206], [2.23, 7.298, 22.976], [7.511, 3.294, 14.742], [5.729, 0.609, 21.449], [9.23, 7.297, 22.975], [7.898, 0.332, 17.082], [3.237, 3.285, 17.669], [3.978, 4.444, 20.969], [0.538, 9.429, 18.719], [7.48, 9.695, 20.964], [2.249, 7.05, 16.766], [3.978, 9.694, 20.967], [3.987, 6.146, 17.456], [2.228, 9.739, 22.924], [2.229, 0.609, 21.45], [0.48, 6.972, 21.161], [9.23, 0.609, 21.449], [5.73, 2.048, 22.975], [5.729, 4.49, 22.926], [1.636, 8.245, 15.025], [9.238, 5.48, 19.277], [7.48, 3.194, 22.55], [3.98, 1.722, 21.161], [0.568, 2.816, 18.282], [3.98, 6.971, 21.164], [7.478, 4.445, 20.967], [2.227, 4.489, 22.927], [7.379, 4.653, 18.773], [9.23, 5.858, 21.451], [7.316, 9.715, 18.723], [0.426, 0.037, 16.995], [6.015, 0.218, 15.109], [1.819, 3.368, 16.124], [4.052, 4.746, 18.871], [9.229, 4.487, 22.923], [2.151, 0.169, 19.351], [9.582, 1.633, 17.5], [5.73, 9.74, 22.923], [0.502, 4.668, 18.822], [8.905, 7.33, 16.689], [3.98, 3.194, 22.551], [1.28, 5.23, 16.996], [7.266, 6.129, 17.443], [0.572, 0.145, 14.054], [9.243, 5.626, 15.769], [9.526, 0.18, 13.207], [8.797, 3.931, 15.715], [5.682, 5.613, 15.094], [4.828, 2.28, 17.432], [6.753, 1.751, 14.412], [5.594, 2.167, 13.063], [10.288, 2.844, 15.787], [9.298, 8.984, 15.465], [0.385, 7.772, 17.319], [8.224, 0.675, 14.216], [0.442, 9.546, 15.465], [4.298, 0.723, 15.407], [2.649, 1.756, 15.2], [5.711, 3.386, 18.535], [7.625, 9.922, 15.474], [2.03, 1.209, 13.541]]}, "structure_after_r2SCAN": {"cell_angstrom": [10.5, 10.5, 28.0], "elements": "O O O O O Si O Si O O O O Si O Si O Si O Si O O O O Si O Si Si Si O Si O O O Si O Si Si O Si Si O O Si O O Si O Si O O O O O O O Si Si O O O O Si O O O O O O Si O O Si O O O O Hf O Hf Hf Hf Hf O O O O O O O Hf O O O O O O Hf O Hf Hf O O O O O O Hf O O O O Hf O Hf O O O Hf O Hf O O O O Hf O O O O O Hf Hf Hf O O Hf Hf O O Hf O Hf Hf Hf O O O O Al Al O Ga Al O O O O O Al Al O O Al Ga", "tags": "11101000101010011001111111101001000111111101001000110011101000000100001011211122222121222121112122121111212211212121222222112212221211111211211211111111111111111111", "positions_angstrom": [[4.981, 1.399, 10.289], [2.627, 7.86, 9.809], [5.127, 6.34, 10.657], [7.817, 4.798, 7.79], [9.531, 3.734, 11.937], [1.522, 1.25, 6.039], [5.402, 3.393, 7.533], [4.64, 0.647, 6.17], [5.699, 10.257, 12.182], [2.52, 8.545, 5.219], [3.972, 4.355, 9.598], [1.077, 5.396, 6.52], [4.586, 0.227, 9.222], [9.558, 6.74, 7.751], [8.636, 4.002, 6.634], [9.444, 0.861, 8.858], [2.495, 7.479, 11.383], [3.071, 0.876, 5.925], [10.462, 2.067, 8.393], [3.48, 7.976, 12.614], [9.644, 6.587, 11.799], [7.5, 6.767, 9.409], [3.379, 1.098, 12.195], [9.031, 5.156, 11.371], [9.774, 0.996, 11.477], [10.046, 8.145, 11.626], [3.28, 8.471, 14.148], [1.106, 8.886, 5.936], [7.424, 5.348, 11.576], [4.436, 5.568, 5.538], [0.708, 10.421, 5.476], [0.431, 2.69, 9.837], [4.964, 9.688, 5.537], [10.241, 6.297, 6.332], [1.336, 2.779, 5.434], [6.408, 9.463, 10.987], [4.048, 5.166, 10.995], [7.655, 10.356, 10.477], [4.932, 1.186, 11.929], [9.204, -0.016, 10.176], [2.617, 5.868, 11.341], [9.462, 5.036, 9.811], [2.011, 4.146, 6.066], [9.896, 9.01, 10.202], [1.316, 8.785, 7.563], [4.153, 4.334, 8.018], [1.131, 2.466, 12.543], [5.995, 3.208, 6.009], [0.04, 7.7, 5.554], [4.352, 5.691, 7.159], [9.255, 9.061, 12.644], [1.125, 8.117, 11.909], [7.597, 3.036, 5.903], [9.241, 5.176, 5.664], [3.03, 10.258, 9.078], [0.049, 2.56, 11.415], [6.692, 6.596, 10.809], [9.753, 3.099, 7.375], [6.859, 8.022, 11.542], [5.626, 4.54, 5.144], [3.855, 8.33, 7.458], [4.02, 8.399, 5.828], [4.667, 7.1, 5.092], [5.421, 1.825, 5.405], [1.115, 1.322, 7.584], [5.405, 9.392, 9.715], [2.792, 3.655, 7.419], [5.012, 0.698, 7.755], [2.661, 8.774, 8.48], [3.067, 4.83, 5.024], [4.515, 4.336, 12.256], [8.626, 5.834, 8.72], [7.242, 8.237, 15.796], [5.281, 2.418, 15.49], [2.395, 2.001, 22.794], [4.297, 0.493, 17.047], [4.159, 9.75, 18.64], [5.878, 0.421, 19.185], [7.644, 8.398, 22.367], [2.393, 5.812, 21.272], [0.644, 8.4, 22.369], [0.645, 3.148, 22.369], [7.645, 6.925, 20.979], [9.568, 0.478, 19.073], [0.644, 9.65, 20.784], [3.16, 4.428, 14.881], [0.645, 1.677, 20.979], [5.895, 7.253, 22.793], [0.645, 4.4, 20.786], [5.807, 6.952, 16.335], [9.392, 9.692, 22.74], [2.375, 5.511, 19.214], [3.548, 10.017, 14.31], [9.03, 8.435, 18.365], [9.393, 2.001, 22.793], [8.589, 3.332, 17.357], [4.145, 8.398, 22.37], [7.643, 1.676, 20.979], [4.971, 4.066, 14.165], [5.894, 5.812, 21.271], [4.081, 7.65, 15.302], [2.721, 8.409, 18.007], [5.892, 5.68, 19.254], [5.806, 8.573, 18.054], [2.394, 7.252, 22.795], [7.648, 3.284, 14.654], [5.893, 0.563, 21.268], [9.394, 7.251, 22.794], [8.052, 0.3, 16.935], [3.411, 3.198, 17.555], [4.142, 4.398, 20.788], [0.723, 9.379, 18.549], [7.644, 9.649, 20.783], [2.406, 6.981, 16.6], [4.142, 9.648, 20.786], [4.152, 6.098, 17.288], [2.392, 9.693, 22.743], [2.393, 0.563, 21.27], [0.644, 6.926, 20.98], [9.394, 0.564, 21.268], [5.894, 2.002, 22.794], [5.893, 4.444, 22.745], [1.786, 8.197, 14.882], [9.405, 5.459, 19.105], [7.644, 3.148, 22.369], [4.144, 1.676, 20.98], [0.756, 2.762, 18.105], [4.144, 6.925, 20.983], [7.642, 4.399, 20.786], [2.391, 4.443, 22.746], [7.549, 4.627, 18.6], [9.394, 5.812, 21.27], [7.481, 9.678, 18.563], [0.597, -0.005, 16.839], [6.149, 0.186, 14.991], [1.984, 3.316, 16.023], [4.216, 4.703, 18.698], [9.394, 4.442, 22.742], [2.318, 0.116, 19.176], [9.748, 1.582, 17.329], [5.894, 9.694, 22.742], [0.653, 4.61, 18.66], [9.058, 7.292, 16.523], [4.144, 3.148, 22.37], [1.426, 5.179, 16.849], [7.428, 6.096, 17.271], [0.702, 0.082, 13.934], [9.426, 5.587, 15.616], [9.636, 0.152, 13.14], [8.984, 3.895, 15.564], [5.854, 5.601, 14.916], [5.004, 2.176, 17.339], [6.885, 1.745, 14.349], [5.747, 2.16, 12.975], [10.458, 2.787, 15.624], [9.442, 8.964, 15.327], [0.546, 7.744, 17.135], [8.36, 0.687, 14.142], [0.596, 9.479, 15.34], [4.433, 0.693, 15.261], [2.806, 1.73, 15.072], [5.896, 3.37, 18.339], [7.759, 9.896, 15.339], [2.118, 1.202, 13.444]]}, "run_times": ["melt and quench of 2 cells with the learned potential PET-MAD, 64 runs (164 atoms): 2,020 to 6,448 s each on 4 vCPUs (AMD EPYC, Intel Xeon).", "r²SCAN relaxation, 128 runs (164 atoms): 102 to 666 s each on 16 vCPUs (AMD EPYC, Intel Xeon).", "HSE06 single point, 4 runs (164 atoms): 408 to 1,128 s each on 16 vCPUs (AMD EPYC, Intel Xeon)."]}